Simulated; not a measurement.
{"formula": "SrZn2As2", "space_group": "P-3m1", "property": "self-trapping of a carrier as a small polaron", "of": {"carrier": "hole"}, "method": {"name": "r²SCAN supercell at one k-point, searched from several distortions in PBEsol, with the carrier's self-interaction avoided by taking its energy from an orbital of the distorted, neutral cell and its forces from a run with a twentieth of it", "program": "VASP 6.6.1, with our DFT code for the permittivities", "known_error": "In 34 cases in oxides and halides, of which only three were free holes, it agreed with measurement on whether a carrier traps itself."}, "notes": ["A starting distortion around a single atom was calculated for As and Zn, and for no other element. The valence-band top is mixed with Zn's 3d levels, which r²SCAN puts too high. That favours a free hole, so a hole that would trap itself may have been missed."], "caution": "The crystal's structure or ground state is in some doubt; see the notes after the results.", "values": {"trapping_energy_eV": 0.0}, "structure": {"cell": {"a": 4.214, "c": 7.271}, "sites": [["Sr", "1a", 0, 0, 0], ["Zn", "2d", "1/3", "2/3", 0.3713], ["As", "2d", "1/3", "2/3", 0.7278]], "relaxed_in": "r²SCAN", "starting_structure": "a calculated one from the Materials Project"}, "ground_state": {"method": "r²SCAN", "program": "our DFT code", "energy_above_hull_meV_per_atom": 0, "magnetic_order": "none"}, "notes_on_the_results": {"notes": ["The supercell has 50 atoms, and its images lie 10.3 Å apart. In that cell, at one mean-value k-point, away from Γ, VASP relaxed two starting distortions with PBEsol, in which none bound the hole, and then the likeliest of them with r²SCAN. In r²SCAN, at that k-point, the undistorted cell's highest filled orbital is 73% on As and 22% on Zn, counting only what lies within spheres about the atoms.", "No self-trapped hole was found. From the likeliest starting structure it spread too far to count as localised in both functionals, even when the forces that it exerts on the atoms were artificially increased. So the trapping energy is given as 0. A large polaron, wider than the cell, isn't ruled out.", "The remaining notes are on the crystal's structure and ground state.", "Learned potentials relaxed some other structures of this formula and put them higher, and DFT didn't calculate them, so one may still be lower.", "At its size, the gap in r²SCAN is typically 20 to 40% too narrow, by our tests, and can be under half the real one."]}, "run_times": {"this_property": ["Our DFT code, r²SCAN single point (5 atoms, 144 k-points): 5 s on 4 vCPUs (Intel Xeon 6975P-C).", "Our DFT code, r²SCAN DFPT Γ-point phonons, permittivity and Born charges with their ground state (5 atoms, 375 k-points, further k-points of its own for the field's response): 43 s on 16 vCPUs (AMD EPYC)."]}}